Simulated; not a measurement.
{"formula": "BaSr2In2Sb4", "space_group": "C2/m", "property": "electric field gradients and quadrupole couplings", "method": {"name": "r²SCAN+rVV10", "program": "dft", "known_error": "In our tests on 74 crystals, 83 quadrupole couplings of various elements lay typically 10% from the measured ones, and within 25% four times in five, though small ones can be far off."}, "notes": ["The gradients are for atoms at rest. Vzz is the tensor's principal value of largest size. A coupling is the size of eQVzz/h, for the isotope's tabulated quadrupole moment Q (Stone, IAEA, INDC(NDS)-0833, 2021). A site's number counts its element's sites in the structure's order.", "Spin–orbit coupling is left out, which can move the gradients at and beside In and Sb. In our tests it moved some heavy elements' by next to nothing, and Bi's in Bi₂Se₃ by over half."], "caution": "Some of these results are doubtful; see the notes after them.", "values": {"sites": {"Ba": {"Vzz_1e21_V_per_m2": 4.51, "asymmetry": 0.39, "isotope": "137Ba", "quadrupole_coupling_size_MHz": 25.8, "highest_NQR_line_MHz": 13.2}, "Sr": {"Vzz_1e21_V_per_m2": 2.33, "asymmetry": 0.06, "isotope": "87Sr", "quadrupole_coupling_size_MHz": 17.2, "highest_NQR_line_MHz": 2.86}, "In": {"Vzz_1e21_V_per_m2": -4.92, "asymmetry": 0.8, "isotope": "115In", "quadrupole_coupling_size_MHz": 91.8, "highest_NQR_line_MHz": 14.5}, "Sb1": {"Vzz_1e21_V_per_m2": -15.2, "asymmetry": 0.41, "Vzz_axis": "at 72° to its shortest bond (to In)", "isotope": "121Sb", "quadrupole_coupling_size_MHz": 200, "highest_NQR_line_MHz": 58.2}, "Sb2": {"Vzz_1e21_V_per_m2": 41.2, "asymmetry": 0.27, "Vzz_axis": "at 20° to its shortest bond (to In)", "isotope": "121Sb", "quadrupole_coupling_size_MHz": 541, "highest_NQR_line_MHz": 160}}}, "structure": {"cell": {"a": 17.25, "b": 4.651, "c": 8.105, "beta": 108.73}, "sites": [["Ba", "2a", 0, 0, 0], ["Sr", "4i", 0.1278, 0, 0.5513], ["In", "4i", 0.3309, 0, 0.0069], ["Sb", "4i", 0.2196, 0, 0.2253], ["Sb", "4i", 0.4808, 0, 0.3013]], "relaxed_in": "r²SCAN+rVV10", "starting_structure": "a calculated one from the Alexandria database"}, "ground_state": {"method": "r²SCAN+rVV10", "program": "dft", "energy_above_hull_meV_per_atom": 61, "magnetic_order": "none"}, "notes_on_the_results": {"notes": ["By Löwdin's projections, Sb1's p orbital along the axis of Vzz holds 1.33 electrons, and the two across it 1.19 each on average; Sb2's p orbital along the axis of Vzz holds 0.95 electrons, and the two across it 1.38 each on average. These counts move charge from anions to cations, so they compare only between sites with like neighbours, and to about 0.03 electron. In our tests such counts followed large changes of a gradient, but not always those of about 10%.", "At Ba, Sr and In, a coarser mesh of k-points may change the gradient by up to a quarter, or by 0.04 × 10²¹ V/m² where it is small.", "Where the asymmetry is near 1, Vzz's sign and axis say little."]}, "run_times": {"this_property": ["r²SCAN+rVV10 single point with electric field gradients, 2 runs (9 atoms): 24 s (648 k-points) and 40 s (1,440 k-points) on 16 vCPUs (AMD EPYC).", "r²SCAN+rVV10 single point (9 atoms, 324 k-points): 20 s on 16 vCPUs (AMD EPYC).", "Together these used 22 vCPU-minutes."]}}